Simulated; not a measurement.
{"formula": "W2Mo", "space_group": "P-3m1", "property": "electric field gradients and quadrupole couplings", "method": {"name": "r²SCAN", "program": "dft", "known_error": "In our tests on 74 crystals, 83 quadrupole couplings of various elements lay typically 10% from the measured ones, and within 25% four times in five, though small ones can be far off."}, "notes": ["The gradients are for atoms at rest. Vzz is the tensor's principal value of largest size. A coupling is the size of eQVzz/h, for the isotope's tabulated quadrupole moment Q (Stone, IAEA, INDC(NDS)-0833, 2021).", "Spin–orbit coupling is left out, which can move the gradients at and beside W. In our tests it moved some heavy elements' by next to nothing, and Bi's in Bi₂Se₃ by over half.", "We haven't compared a gradient at W with measurement, so the known error doesn't cover it."], "caution": "Some of these results are doubtful; see the notes after them.", "values": {"sites": {"W": {"Vzz_1e21_V_per_m2": -0.82, "asymmetry": 0.0}, "Mo": {"Vzz_1e21_V_per_m2": 0.79, "asymmetry": 0.0, "Vzz_axis": "along c (towards a neighbouring Mo)", "isotope": "95Mo", "quadrupole_coupling_size_MHz": 0.419, "highest_NQR_line_MHz": 0.126}}}, "structure": {"cell": {"a": 4.473, "c": 2.74}, "sites": [["W", "2d", "1/3", "2/3", 0.3311], ["Mo", "1a", 0, 0, 0]], "relaxed_in": "r²SCAN", "starting_structure": "a calculated one from the Alexandria database"}, "ground_state": {"method": "r²SCAN", "program": "dft", "energy_above_hull_meV_per_atom": 6, "magnetic_order": "none"}, "notes_on_the_results": {"notes": ["At Mo, a coarser mesh of k-points changes the gradient by 7%.", "By Löwdin's projections, Mo's d orbitals hold 5.27 electrons, and dxy + dx²−y² − (dxz + dyz)/2 − dz² is +0.02, with z along the axis of Vzz. These counts move charge from anions to cations, so they compare only between sites with like neighbours, and to about 0.03 electron. A positive imbalance makes Vzz more positive, but uneven p orbitals, which aren't counted, often outweigh it.", "At W, a coarser mesh of k-points may change the gradient by up to a quarter, or by 0.04 × 10²¹ V/m² where it is small."]}, "run_times": {"this_property": ["r²SCAN single point with electric field gradients (3 atoms, 24,696 k-points): 11 s on 16 vCPUs (AMD EPYC).", "r²SCAN single point with electric field gradients (3 atoms, 7,776 k-points): 16 s on 4 vCPUs (AMD EPYC).", "r²SCAN single point (3 atoms, 4,608 k-points): 7 s on 4 vCPUs (AMD EPYC).", "Together these used 4.5 vCPU-minutes."]}}